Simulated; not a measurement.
{"formula": "Pt3Te2", "space_group": "C2/c", "property": "electric field gradients and quadrupole couplings", "method": {"name": "r²SCAN", "program": "dft", "known_error": "These runs use's own PAW data, which differ from the ground state's."}, "notes": ["The gradients are for atoms at rest. Vzz is the tensor's principal value of largest size. A site's number counts its element's sites in the structure's order.", "Spin–orbit coupling is left out, which can move the gradients at and beside Pt and Te. In our tests it moved some heavy elements' by next to nothing, and Bi's in Bi₂Se₃ by over half."], "caution": "Some of these results are doubtful; see the notes after them.", "structure": {"cell": {"a": 11.681, "b": 6.782, "c": 5.287, "beta": 106.84}, "sites": [["Pt", "4e", 0, 0.0989, 0.25], ["Pt", "8f", 0.1149, 0.4211, 0.1064], ["Te", "8f", 0.1521, 0.2005, 0.7079]], "relaxed_in": "r²SCAN", "starting_structure": "a calculated one from the Alexandria database"}, "values": {"sites": {"Pt1": {"Vzz_1e21_V_per_m2": -4.53, "asymmetry": 0.89, "Vzz_axis": "along b"}, "Pt2": {"Vzz_1e21_V_per_m2": 4.36, "asymmetry": 0.61, "Vzz_axis": "at 42° to its shortest bond (to Te)"}, "Te": {"Vzz_1e21_V_per_m2": 6.8, "asymmetry": 0.75}}}, "ground_state": {"method": "r²SCAN", "program": "dft", "energy_above_hull_meV_per_atom": 106, "magnetic_order": "none"}, "notes_on_the_results": {"notes": ["By Löwdin's projections in the DFT code, Pt1's d orbitals hold 9.07 electrons, and dxy + dx²−y² − (dxz + dyz)/2 − dz² is −0.01, with z along the axis of Vzz; Pt2's d orbitals hold 9.07 electrons, and dxy + dx²−y² − (dxz + dyz)/2 − dz² is +0.05, with z along the axis of Vzz. These counts move charge from anions to cations, so they compare only between sites with like neighbours, and to about 0.03 electron. A positive imbalance makes Vzz more positive, but uneven p orbitals, which aren't counted, often outweigh it.", "The gradient at Pt1 and Pt2 is what is left of large parts that cancel.", "At Te, a coarser mesh of k-points may change the gradient by up to a quarter, or by 0.04 × 10²¹ V/m² where it is small.", "We haven't compared a gradient at Pt1 and Pt2 with measurement, so the known error doesn't cover it.", "Where the asymmetry is near 1, Vzz's sign and axis say little.", "The remaining notes are on the crystal's structure and ground state.", "Another structure of this formula, one from Alexandria in space group R32, lies 63 meV per atom below the crystal."]}, "run_times": {"this_property": ["r²SCAN single point with electric field gradients (10 atoms, 2,304 k-points): 2.7 min on 16 vCPUs (Intel Xeon).", "r²SCAN single point with electric field gradients on a coarser k-mesh as a check (10 atoms, 1,000 k-points): 20 s on 16 vCPUs (Intel Xeon).", "r²SCAN single point (10 atoms, 480 k-points): 18 s on 16 vCPUs (AMD EPYC).", "Together these used 53 vCPU-minutes."]}}